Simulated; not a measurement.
{"formula": "C8H8NO9Pr", "space_group": "P-1", "property": "band gap", "method": {"name": "HSE06, without phonons or spin–orbit coupling", "program": "our DFT code", "known_error": "In our tests on six semiconductors with 4f electrons in the core, HSE06's gap was narrower than the measured one, mostly an edge of absorption, by 0.35 eV on average and by up to 0.6."}, "notes": ["HSE06's band edges were sought on its k-mesh, at points where the ground state's bands lie at or near their edges, and where its own levels pointed to a narrower gap. So a place that symmetry doesn't fix is usually taken from those bands, and is only rough.", "Real 4f levels can lie within the gap, and absorb light below it.", "Coordinates of k are in the reciprocal axes of the conventional cell.", "The remaining notes are on the crystal's structure and ground state.", "Pr is calculated as trivalent, with its 4f electrons held in the core, so their moment and levels are left out. Its PAW file is pslibrary's, regenerated with an added f projector that was set by agreement with VASP.", "Pr's filled 4f level can really lie above the anions' bands, and narrow the gap greatly. Pr₂O₃'s measured optical gap is 3.9 eV (quoted by Boust et al., arXiv:2110.00400), while in our test HSE06 gave 5.3 with Pr's 4f shell frozen."], "caution": "The crystal's structure or ground state is in some doubt; see the notes after the results.", "values": {"band_gap_eV": 3.63, "gap_type": "indirect", "valence_top_at": "zone-boundary point k = (0.5, 0.5, −0.5)", "conduction_bottom_at": "zone-boundary point k = (0, 0.5, −0.5)", "least_direct_gap_eV": 3.74, "least_direct_gap_at": "near k = (0.1, 0.36, −0.45)"}, "structure": {"cell": {"a": 7.444, "b": 8.434, "c": 9.337, "alpha": 110.63, "beta": 103.9, "gamma": 100.37}, "sites": [["N", "2i", 0.1812, 0.4734, 0.3732], ["H", "2i", 0.0757, 0.3269, 0.9313], ["H", "2i", 0.059, 0.1601, 0.7806], ["H", "2i", 0.0118, 0.1335, 0.5266], ["H", "2i", 0.0983, 1.0941, -0.0007], ["H", "2i", 0.2319, 0.567, 0.334], ["H", "2i", 0.308, 0.1886, 0.0996], ["H", "2i", 0.315, 0.3819, 0.6954], ["H", "2i", 0.4109, 0.6078, 0.5856], ["Pr", "2i", 0.3471, 0.8475, 0.1085], ["C", "2i", 0.0119, 0.341, 0.2731], ["C", "2i", 0.0495, 0.785, 0.6652], ["C", "2i", 0.0616, 0.2308, 0.4833], ["C", "2i", 0.236, 0.9263, 0.7526], ["C", "2i", 0.2301, 0.37, 0.579], ["C", "2i", 0.2858, 0.4915, 0.5205], ["C", "2i", 0.4287, 0.4532, 0.0305], ["C", "2i", 0.4846, 0.905, 0.4952], ["O", "2i", 0.0098, 0.7907, 0.1462], ["O", "2i", 0.0707, 0.6588, 0.8606], ["O", "2i", 0.1988, 0.0932, 0.0871], ["O", "2i", 0.265, 0.0591, 0.7188], ["O", "2i", 0.2963, 0.5189, 0.0586], ["O", "2i", 0.3673, 0.9086, 0.8565], ["O", "2i", 0.3896, 0.7812, 0.358], ["O", "2i", 0.4584, 0.3175, 0.0461], ["O", "2i", 0.4444, 0.1111, 0.3768]], "relaxed_in": "r²SCAN+rVV10", "starting_structure": "a measured one from the Crystallography Open Database"}, "ground_state": {"method": "r²SCAN+rVV10", "program": "our DFT code", "energy_above_hull_meV_per_atom": 119, "band_gap_eV": 2.84, "magnetic_order_without_4f_moments": "none"}, "notes_on_the_results": {"notes": ["The remaining notes are on the crystal's structure and ground state.", "The crystal's relaxation moved far from the starting structure."]}, "run_times": {"this_property": ["Our DFT code, HSE06 single point with band energies (54 atoms, 3×3×3 k-mesh, bands at 8 k-points): 5.8 min on 32 vCPUs (AMD EPYC)."]}}